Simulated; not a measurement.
{"formula": "Ba8Pd3Ag", "space_group": "R-3m", "property": "plasma frequency and Fermi velocity", "method": {"name": "r²SCAN+rVV10", "program": "The DFT code and BoltzTraP2 26.3.1", "known_error": "In our tests on 28 metals, its plasma frequencies missed the measured ones by 13% in the median and were mostly too high, most of all in the magnets Fe and FeSn, at 1.7 and 2.6 times the measured."}, "notes": ["BoltzTraP2 interpolated the bands from 781 irreducible k-points. The sums over the Fermi surface are at 300 K, without spin–orbit coupling. The plasma frequency is Drude's, unscreened. All electrons are taken to have one mean free path λ, which isn't calculated. Correlations that make electrons heavier are left out.", "These are the figures of the magnetic order that is given, and can change much with that order."], "caution": "The crystal's structure or ground state is in some doubt; see the notes after the results.", "structure": {"cell": {"a": 9.299, "c": 21.782}, "sites": [["Ba", "6c", 0, 0, 0.246], ["Ba", "18h", 0.1598, 0.8402, 0.0873], ["Pd", "9d", 0.5, 0, 0.5], ["Ag", "3b", 0, 0, 0.5]], "relaxed_in": "r²SCAN+rVV10", "starting_structure": "a calculated one from the Alexandria database"}, "values": {"plasma_frequency_eV": 2.23, "rms_fermi_velocity_1e5_m_per_s": 3.8, "resistivity_times_mean_free_path_1e-16_ohm_m2": 40.1, "lowest_plasma_frequency_eV": 2.19, "highest_plasma_frequency_eV": 2.25, "resistivity_times_mean_free_path_along_best_axis_1e-16_ohm_m2": 39.5, "resistivity_times_mean_free_path_along_worst_axis_1e-16_ohm_m2": 41.2, "spin_polarisation_of_current_percent": 43}, "ground_state": {"method": "r²SCAN+rVV10", "program": "dft", "energy_above_hull_meV_per_atom": 19, "magnetic_order": "ferromagnetic", "kind_of_order_is_decided_in_this_method": false}, "notes_on_the_results": {"notes": ["The plasma frequency is 2.25 eV in the ab plane and 2.19 along c, with a root mean square of 2.23.", "The resistivity times λ is 39.5 × 10⁻¹⁶ Ω m² in the ab plane and 41.2 along c, with a harmonic mean of 40.1.", "The mean plasma frequency is 1.89 eV for the majority spin and 1.19 eV for the minority spin, which add in squares. In these sums the two spins have 0.36 and 0.24 states per eV and atom, with root-mean-square velocities of 4.14 and 3.22 × 10⁵ m/s. With one relaxation time, the current's spin polarisation is 43%, in favour of the majority spin.", "The remaining notes are on the crystal's structure and ground state.", "The magnetic order is undecided, since no order with opposed spins was tried. DFT often gives a metal weak moments that the real one lacks, so this one's may not be real."]}, "run_times": {"this_property": ["r²SCAN+rVV10 single point with band energies, 10 runs (12 atoms, 243 k-points, spin-polarised): from 38 s (bands at 19 k-points) to 1.8 min (bands at 320 k-points) on 16 vCPUs (AMD EPYC), summing to 13 min.", "BoltzTraP2, band interpolation and Boltzmann transport, 5 runs (12 atoms): from 3 s (13 bands, 19 irreducible k-points) to 9 s (15 bands, 781 irreducible k-points) on 4 vCPUs (AMD EPYC), summing to 22 s.", "Together these used 3.6 vCPU-hours."]}}